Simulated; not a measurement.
{"formula": "Li4Co3Ti3Sn2O16", "space_group": "Cm", "property": "relaxed structure and formation energy", "method": {"name": "r²SCAN+U (U = 2.3 eV on Co and 1.4 eV on Ti)", "program": "dft", "known_error": "On oxides and halides with a U in our tests, it missed measured formation enthalpies by 0.03 eV per atom and volumes by 1% on average. Its competing phases and elements may have used any of our builds. Put on one zero, their energies agreed within 0.13 meV per atom in nine of ten, but about one magnetic run in fifty ended in another state."}, "notes": ["A learned potential took the relaxation's first steps, and DFT finished it. No distortion of lower symmetry was looked for, except any that an order of spins or orbitals brings, so the crystal may be unstable against one.", "The values with spin–orbit coupling rest on a further run, with no atom moved and the spins started along c. All the others leave it out.", "The hull is built from a list of measured and predicted phases of these elements, in the same method. Most of those were relaxed by a learned potential and then loosely by DFT, which in a few left the potential's cell as it was.", "The energies of the metals with a U, and of O₂, F₂ and Cl₂, each have a shift that is fitted to measured formation enthalpies.", "A label such as Li1 counts that element's sites, in the structure's order.", "In our tests on oxides, the gap in r²SCAN with a U missed measured ones by 0.5 eV on average, and was about as often too wide as too narrow.", "r²SCAN+U can choose the wrong magnetic order, or give one to a crystal that really has none."], "caution": "Some of these results are doubtful; see the notes after them.", "values": {"formation_energy_eV_per_atom": -2.275, "energy_above_hull_meV_per_atom": 61, "band_gap_eV": 1.44, "gap_is_direct": false, "least_direct_gap_eV": 1.57, "density_g_per_cm3": 4.92, "volume_Å3_per_atom": 10.15, "magnetic_order": "ferromagnetic", "kind_of_order_is_decided_in_this_method": true, "net_moment_μB_per_formula_unit": 1.0, "formation_energy_with_spin_orbit_eV_per_atom": -2.273, "band_gap_with_spin_orbit_eV": 1.42, "dimensions_of_bonding": 3, "is_polar": true, "nearest_neighbours_Å": {"Li–O": 1.78, "Co–O": 1.93, "Ti–O": 1.93, "Sn–O": 2.01}, "neighbours": {"Li1 and Li2": "4 O at 1.78 to 2.04 Å [LiO₄, with angles of 91 to 128°]", "Li3 and Li4": "4 O at 1.93 to 2.06 Å [LiO₄ tetrahedron, angles 106 to 114°]", "Co1": "6 O at 1.93 to 2.12 Å [CoO₆ octahedron, angles 80 to 97°]", "Co2": "6 O at 1.93 to 1.97 Å [CoO₆ octahedron, angles 79 to 99°]", "Ti1 and Ti2": "6 O at 1.93 to 2.01 Å [TiO₆ octahedron, angles 81 to 98°]", "Sn1 and Sn2": "6 O at 2.01 to 2.18 Å [SnO₆ octahedron, angles 75 to 97°]", "O1 and O4": "1 Li at 1.88 to 1.96 Å, 2 Co at 1.94 to 1.96 Å and 1 Sn at 2.03 to 2.10 Å", "O2": "2 Ti at 1.95 Å, 1 Co at 1.95 Å and 1 Li at 2.06 Å", "O3 and O6": "1 Li at 1.95 to 2.04 Å, 2 Ti at 1.99 to 2.01 Å and 1 Sn at 2.08 to 2.18 Å", "O5": "2 Co at 1.93 Å, 1 Ti at 1.95 Å and 1 Li at 2.00 Å", "O7": "1 Li at 1.80 Å, 1 Co at 1.93 Å and 2 Ti at 1.94 Å", "O8": "1 Li at 1.78 Å, 2 Co at 1.93 Å and 1 Ti at 1.94 Å", "O9, O10, O11 and O12": "1 Li at 1.88 to 1.94 Å, 1 Ti at 1.93 to 2.00 Å, 1 Sn at 2.01 to 2.13 Å and 1 Co at 1.95 to 2.12 Å"}, "shortest_distances_of_other_pairs_Å": {"Li–Co": 2.7, "Li–Ti": 2.76, "Co–Ti": 2.82, "Co–Co": 2.89, "Ti–Ti": 2.9, "Co–Sn": 3.08, "Ti–Sn": 3.14, "Li–Sn": 3.27, "Li–Li": 3.4}, "lowest_mixture_of_other_formulas": [{"formula": "Li2TiO3", "space_group": "C2/c", "share_of_atoms": 0.429, "formation_energy_eV_per_atom": -2.877, "structure_is_from": "the Materials Project"}, {"formula": "Co3O4", "space_group": "Fd-3m", "share_of_atoms": 0.25, "formation_energy_eV_per_atom": -1.309, "structure_is_from": "the Materials Project"}, {"formula": "SnO2", "space_group": "P4_2/mnm", "share_of_atoms": 0.214, "formation_energy_eV_per_atom": -1.968, "structure_is_from": "the Materials Project"}, {"formula": "TiO2", "space_group": "I4_1/amd", "share_of_atoms": 0.107, "formation_energy_eV_per_atom": -3.301, "structure_is_from": "the Materials Project"}], "energy_above_that_mixture_meV_per_atom": 61}, "structure": {"cell": {"a": 10.029, "b": 5.879, "c": 9.637, "beta": 90.13}, "sites": [["Li", "2a", 0, 0, 0], ["Li", "2a", 0.0025, 0, 0.4985], ["Li", "2a", 0.3257, 0, 0.0998], ["Li", "2a", 0.6628, 0, 0.5892], ["Co", "2a", 0.1643, 0, 0.7789], ["Co", "4b", 0.0815, 0.2545, 0.2785], ["Ti", "2a", 0.8275, 0, 0.2768], ["Ti", "4b", 0.4059, 0.2468, 0.7764], ["Sn", "2a", 0.3282, 0, 0.4964], ["Sn", "2a", 0.6516, 0, 0.0064], ["O", "2a", 0.1552, 0, 0.3864], ["O", "2a", 0.3298, 0, 0.8859], ["O", "2a", 0.4799, 0, 0.6581], ["O", "2a", 0.5106, 0, 0.1666], ["O", "2a", 0.6617, 0, 0.3819], ["O", "2a", 0.826, 0, 0.89], ["O", "2a", 0.9939, 0, 0.6852], ["O", "2a", 0.9994, 0, 0.185], ["O", "4b", 0.0646, 0.2486, 0.8967], ["O", "4b", 0.2362, 0.2763, 0.1565], ["O", "4b", 0.261, 0.2326, 0.6447], ["O", "4b", 0.418, 0.261, 0.3901]], "relaxed_in": "r²SCAN+U (U = 2.3 eV on Co and 1.4 eV on Ti)", "before_relaxation": {"source": "a calculated one from the Alexandria database", "space_group": "P1", "cell": {"a": 5.96, "b": 5.966, "c": 9.808, "alpha": 89.19, "beta": 89.7, "gamma": 60.78}, "sites": [["Li", "1a", 0, 0, 0], ["Li", "1a", 0.0021, 0.9893, 0.5013], ["Li", "1a", 0.3298, 0.3257, 0.597], ["Li", "1a", 0.6746, 0.6581, 0.0949], ["Co", "1a", 0.1672, 0.6511, 0.2821], ["Co", "1a", 0.3374, 0.8343, 0.7826], ["Co", "1a", 0.8323, 0.8242, 0.7765], ["Ti", "1a", 0.1815, 0.1565, 0.2742], ["Ti", "1a", 0.6634, 0.1787, 0.2817], ["Ti", "1a", 0.8196, 0.3402, 0.7775], ["Sn", "1a", 0.3304, 0.3374, 0.0014], ["Sn", "1a", 0.6589, 0.6728, 0.5032], ["O", "1a", 0.038, 0.4609, 0.1508], ["O", "1a", 0.1567, 0.172, 0.8884], ["O", "1a", 0.1733, 0.6828, 0.8945], ["O", "1a", 0.3189, 0.8428, 0.3947], ["O", "1a", 0.3461, 0.2983, 0.3887], ["O", "1a", 0.4806, 0.0276, 0.1576], ["O", "1a", 0.4996, 0.4614, 0.1527], ["O", "1a", 0.5078, 0.9583, 0.6584], ["O", "1a", 0.5261, 0.5, 0.6547], ["O", "1a", 0.6746, 0.1711, 0.8948], ["O", "1a", 0.686, 0.655, 0.8866], ["O", "1a", 0.8243, 0.8488, 0.3939], ["O", "1a", 0.8326, 0.3266, 0.3908], ["O", "1a", 0.9616, 0.5118, 0.6516], ["O", "1a", 0.9879, 0.0038, 0.6883], ["O", "1a", 0.9899, 0.0105, 0.187]]}}, "notes_on_the_results": {"notes": ["The crystal's relaxation began in space group P1 with 28 atoms in the primitive cell, and ended within 0.03 Å of the higher symmetry of space group Cm.", "Through its 4 O, each Li shares edges with 0 to 2 Co and 0 to 2 Ti, and corners with 1 to 5 Co, 1 to 5 Ti and 3 Sn. Through its 6 O, Co1 shares edges with 1 Li, 4 Ti and 1 Sn, and corners with 4 Li and 2 Sn. Through its 6 O, Co2 shares edges with 1 Li, 2 Co, 2 Ti and 1 Sn, and corners with 4 Li and 2 Sn. Through its 6 O, Ti1 shares edges with 1 Li, 4 Co and 1 Sn, and corners with 4 Li and 2 Sn. Through its 6 O, Ti2 shares edges with 1 Li, 2 Co, 2 Ti and 1 Sn, and corners with 4 Li and 2 Sn. Through its 6 O, Sn1 shares edges with 1 Co and 2 Ti, and corners with 6 Li, 4 Co and 2 Ti. Through its 6 O, Sn2 shares edges with 2 Co and 1 Ti, and corners with 6 Li, 2 Co and 4 Ti.", "Without a learned potential's first steps, DFT ends in a similar structure, which isn't clearly lower.", "The formation energy is relative to bcc Li, Co's fitted energy, Ti's fitted energy, grey Sn and O₂'s fitted energy.", "The TiO₂ in the mixture lies 8 meV per atom below its usual form, which is in space group P4_2/mnm (COD 9001681).", "No other structure of this formula was found to lie lower.", "Occupations of the d shells' natural orbitals, out of 1 for each spin, with U = 2.3 eV on Co and 1.4 eV on Ti: Co1, majority 0.99 × 2, 0.98 × 2, 0.23 and minority 0.99 × 2, 0.98, 0.17, 0.11; Co2, 1.00, 0.99 × 2, 0.33, 0.31 in both spins; Ti2, majority 0.30 × 2, 0.19, 0.16, 0.15 and minority 0.30, 0.29, 0.17, 0.16, 0.15; Ti1, 0.31, 0.30, 0.16, 0.15, 0.14 in both spins.", "The electrons with a U may settle in several states, and this is the lowest that a search found in this cell.", "The band gap is indirect, from the zone-boundary point k = (1, 0, 0) to the zone-boundary point k = (0.5, 0.5, −0.5). Both edges of the gap belong to the majority spin. The least direct gap within one spin lies at the zone-boundary point k = (1, 0, −0.5). Here k is in the reciprocal axes of the conventional cell."]}, "run_times": {"relaxation_and_ground_state": ["The learned potential PET-OMat, first guess at the structure, which DFT may not use (28 atoms): 9 s on 4 vCPUs (Intel Xeon).", "r²SCAN+U single point, 69 runs: from 9 s (28 atoms, 24 k-points, spin-polarised, light settings) to 3.8 min (56 atoms, 40 k-points, spin-polarised, light settings) on 16 vCPUs, summing to 80 min.", "r²SCAN+U single point (28 atoms, 32 k-points, light settings): 12 s on 4 vCPUs (AMD EPYC).", "r²SCAN+U search for the lowest filling of the orbitals, 4 runs (28 atoms, 12 k-points, spin-polarised, light settings): 68 s to 11 min each on 4 vCPUs (AMD EPYC), summing to 24 min.", "r²SCAN+U search for the lowest filling of the orbitals (56 atoms, 6 k-points, spin-polarised, light settings): 26 s on 16 vCPUs (AMD EPYC).", "r²SCAN+U relaxation, 22 runs: from 35 s (28 atoms, 75 k-points, 9 steps) to 17 min (112 atoms, 49 k-points, spin-polarised, 2 steps) on 16 vCPUs, summing to 66 min.", "r²SCAN+U relaxation, 2 runs (56 atoms, spin-polarised): 12 min (84 k-points, 2 steps) and 43 min (16 k-points, 17 steps) on 32 vCPUs (AMD EPYC).", "r²SCAN+U single point (56 atoms, 84 k-points, spin-polarised): 17 min on 32 vCPUs (Intel Xeon).", "r²SCAN+U single point with band energies, 4 runs (28 atoms, spin-polarised): from 22 s (24 k-points, bands at 13 k-points) to 2.4 min (196 k-points, bands at 15 k-points) on 16 vCPUs, summing to 5.5 min.", "r²SCAN+U+SOC single point with band energies (28 atoms, 24 k-points, bands at 13 k-points): 91 s on 16 vCPUs (Intel Xeon).", "Together these used 81 vCPU-hours."]}}